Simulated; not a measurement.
{"formula": "Hf2Pt2AlSb", "space_group": "I-42d", "property": "elastic stiffness", "method": {"name": "r²SCAN, from the stresses under strains of about 1% with the atoms relaxed, at 0 K", "program": "dft", "known_error": "In our tests of r²SCAN on semiconductors and insulators without moments, the bulk modulus was typically 6% from the measured one (167 crystals), and the shear modulus 4%, mostly too high (57)."}, "notes": ["The constants are the independent ones, in Voigt's notation, with x along a and y in the plane of a and b.", "The first three moduli are a polycrystal's, as Hill's means of Reuss's and Voigt's bounds, and they give the sound speeds and the Debye temperature. The hydrostatic bulk modulus is a single crystal's, in the limit of zero pressure. The minimum conductivity is Cahill's estimate of what vibrations alone would carry in the same solid fully disordered, at high temperature, and isn't the crystal's.", "An elastically stable crystal can still have unstable vibrations.", "The values leave out spin–orbit coupling.", "The remaining notes are on the crystal's structure and ground state.", "In an intermetallic compound, boride, carbide or silicide of a transition metal, the gap in r²SCAN can be too wide as well as too narrow.", "With spin–orbit coupling a gap in r²SCAN is usually too narrow, so it needn't be nearer the real one than the gap without."], "structure": {"cell": {"a": 6.266, "c": 12.53}, "sites": [["Hf", "8c", 0, 0, 0.2455], ["Pt", "8d", 0.2393, 0.25, 0.125], ["Al", "4a", 0, 0, 0], ["Sb", "4b", 0, 0, 0.5]], "relaxed_in": "r²SCAN", "starting_structure": "a calculated one from the Open Quantum Materials Database"}, "values": {"bulk_modulus_GPa": 151, "shear_modulus_GPa": 71.0, "young_modulus_GPa": 184, "poisson_ratio": 0.3, "elastically_stable": true, "elastic_constants_GPa": {"C11": 231, "C12": 114, "C13": 111, "C33": 228, "C44": 80.9, "C66": 80.1}, "density_g_per_cm3": 12.1, "hydrostatic_bulk_modulus_GPa": 151, "bulk_modulus_bounds_GPa": [151, 151], "shear_modulus_bounds_GPa": [70.2, 71.9], "universal_anisotropy_index": 0.12, "bulk_over_shear_modulus": 2.13, "young_moduli_along_x_y_z_GPa": [156, 156, 156], "linear_compressibilities_along_x_y_z_per_TPa": [2.17, 2.17, 2.27], "longitudinal_sound_speed_km_per_s": 4.51, "transverse_sound_speed_km_per_s": 2.42, "mean_sound_speed_km_per_s": 2.71, "debye_temperature_K": 294, "minimum_lattice_thermal_conductivity_W_per_m_K": 0.7}, "ground_state": {"method": "r²SCAN", "program": "dft", "energy_above_hull_meV_per_atom": 0, "magnetic_order": "none"}, "run_times": {"this_property": ["r²SCAN relaxation in a fixed cell for the elastic constants, 2 runs (12 atoms, 75 k-points, 4 steps): 18 to 20 s each on 16 vCPUs (AMD EPYC).", "r²SCAN relaxation in a fixed cell for the elastic constants, 2 runs (12 atoms, 75 k-points, 4 steps): 40 s each on 4 vCPUs (AMD EPYC).", "Together these used 15 vCPU-minutes."]}}